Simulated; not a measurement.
{"material": "CuZn(110) on Li₂SiO₃(100) (lithium metasilicate structure)", "family": "metal films on oxides and halides", "design": {"metal": "CuZn(110)", "substrate": "Li2SiO3(100)"}, "interface": "CuZn(110) on Li₂SiO₃(100) (lithium metasilicate structure)", "metal_structure": "caesium chloride", "model": "A clean film on a clean face, at 0 K. It is strained to a common cell with at least six of its atoms to a layer, and never to a smaller one or a multiple of that, even where the two lattices match, so it usually meets the face at many different sites. The work of adhesion is the work to part them, or twice the metal's surface energy if that is less. The contact angle follows from it by the Young–Dupré equation.", "method": "r²SCAN+rVV10 with PAW at 450 eV, in the DFT code. The learned potential PET-MAD searched for the face's reconstruction and the film's placing, and DFT relaxed the lowest that it found, with the ceramic's lower half held and the film's outer layers rigid. There is no dipole correction. Each material's crystal and surface energy, and an insulator's band edges, were calculated once beforehand, and aren't among this design's timed runs.", "check_against_measurements": {"summary": "The work of adhesion was compared with published wetting, mostly read at second hand (Harding 1970, Ogino 1973, Li 1992, Gladkikh 2015, and others). Nearly all is of liquid drops, whose works were divided by 0.78, the median ratio of the liquids' measured tensions to the calculated surface energies. On 46 pairs, changes were 0.73 J/m² off, against 0.84 for predicting none, but changes of substrate alone were no better than predicting none, and Fe, Co and Ni on silica came out about 1 J/m² too low. So the least change is supported only for a change of metal. A single contact angle, fitted to all pairs, does better, at 0.60. Pairs that reacted in the laboratory were left out, though some are allowed here, such as Ti on MgO. The angle was not scored, and the height and the barrier are unchecked. Three pairs that were found later, on Y₂O₃ and BaTiO₃, were missed by 0.4 to 0.6 J/m², and leave those figures nearly as they are. Only 16 of the listed crystals were compared, so the rest are unchecked, as are films of Sb, Bi and compounds.", "properties": {"work of adhesion": {"bar": "missed, with an error in a change of 0.73 J/m² where at most 0.45 was allowed, and 73% of signs right where 80% were needed", "least_change_taken_as_resolved": "0.8 J/m²"}}, "failed": {"a work of adhesion's change between two substrates": "an error in a change of 0.68 J/m², against a bar of 0.45 and 0.60 for predicting no change"}}, "warnings": ["The film is perfectly ordered, and none of its elements is let gather at a face. Its contact angle is only formal."], "work_of_adhesion_J_per_m2": 0.47, "work_to_part_J_per_m2": 0.47, "work_to_part_before_sides_relax_J_per_m2": 0.65, "work_to_part_by_PET_MAD_J_per_m2": 0.35, "given_back_as_sides_relax_J_per_m2": {"film": 0.13, "ceramic": 0.05}, "contact_angle_degrees": 135, "metal_surface_energy_J_per_m2": 1.61, "ceramic_surface_energy_mean_of_both_faces_J_per_m2": 0.81, "first_layer_above_highest_ceramic_atom_angstrom": 2.37, "first_layer_to_nearest_ceramic_atom": {"Cu–Li": {"least_angstrom": 2.63, "mean_angstrom": 2.86, "film_atoms": 6, "film_atoms_near_the_least": 5, "near_means_within_angstrom": 0.35}, "Cu–O": {"least_angstrom": 2.38, "mean_angstrom": 3.11, "film_atoms": 6, "film_atoms_near_the_least": 2, "near_means_within_angstrom": 0.35}, "Cu–Si": {"least_angstrom": 3.8, "mean_angstrom": 4.26, "film_atoms": 6, "film_atoms_near_the_least": 2, "near_means_within_angstrom": 0.35}, "Zn–Li": {"least_angstrom": 2.72, "mean_angstrom": 2.82, "film_atoms": 6, "film_atoms_near_the_least": 6, "near_means_within_angstrom": 0.35}, "Zn–O": {"least_angstrom": 2.21, "mean_angstrom": 2.9, "film_atoms": 6, "film_atoms_near_the_least": 2, "near_means_within_angstrom": 0.35}, "Zn–Si": {"least_angstrom": 3.52, "mean_angstrom": 4.1, "film_atoms": 6, "film_atoms_near_the_least": 2, "near_means_within_angstrom": 0.35}}, "in_the_top_angstrom_of_a_cell_of_the_bare_face": "2 Li and 2 O", "area_angstrom2": 74.5, "film_principal_strains": [0.0607, -0.0201], "angle_as_laid_between_film_shortest_in_plane_bond_and_face_shortest_repeat_degrees": 20.9, "k_mesh": [5, 2, 1], "electron_barrier_with_HSE06_edges_eV": 3.32, "ceramic_HSE06_gap_on_its_mesh_eV": 7.23, "barrier_range_over_the_middle_atoms_eV": 0.3, "barrier_definition": "The bulk's HSE06 conduction edge, lined up on the electrostatic potential at the slab's middle atoms, less the slab's r²SCAN+rVV10 Fermi level. The range is the span of those atoms' line-ups. That span is between single sites of a thin, relaxed slab, and isn't the mean's error. In 173 test designs the innermost atoms alone moved the mean by at most about 0.25 eV.", "bulk_HSE06_and_r2SCAN_edges_seconds_on_16_CPUs": 12, "crystals": ["Li₂SiO₃ is indexed in Cmc21, with a = 9.319 Å, b = 5.339 Å, c = 4.650 Å, as DFT relaxed it. It started from the Crystallography Open Database's entry 1572506, which PET-MAD relaxed first.", "CuZn is indexed in Pm-3m, with a = 2.906 Å, as DFT relaxed it. It started from the Crystallography Open Database's entry 9008814, which PET-MAD relaxed first."], "structure_relaxed_by_PET_MAD": {"cell_angstrom": [[-5.339, 0.0, 0.0], [0.0, -13.951, 0.0], [0.0, 0.0, 27.26]], "elements": ["Li", "Li", "Li", "Li", "Li", "Li", "O", "O", "O", "O", "O", "O", "Si", "Si", "Si", "Si", "Si", "Si", "O", "O", "O", "O", "O", "O", "O", "O", "O", "O", "O", "O", "Li", "Li", "Li", "Li", "Li", "Li", "Li", "Li", "Li", "Li", "Li", "Li", "O", "O", "O", "O", "O", "O", "Si", "Si", "Si", "Si", "Si", "Si", "O", "O", "O", "O", "O", "O", "O", "O", "O", "O", "O", "O", "Li", "Li", "Li", "Li", "Li", "Li", "Zn", "Zn", "Zn", "Zn", "Zn", "Zn", "Cu", "Cu", "Cu", "Cu", "Cu", "Cu", "Zn", "Zn", "Zn", "Zn", "Zn", "Zn", "Cu", "Cu", "Cu", "Cu", "Cu", "Cu", "Zn", "Zn", "Zn", "Zn", "Zn", "Zn", "Cu", "Cu", "Cu", "Cu", "Cu", "Cu", "Zn", "Zn", "Zn", "Zn", "Zn", "Zn", "Cu", "Cu", "Cu", "Cu", "Cu", "Cu"], "positions_angstrom": [[-4.538, -6.996, 5.5], [-4.538, -2.346, 5.5], [-4.538, -11.646, 5.5], [-0.801, -9.321, 5.5], [-0.801, -4.671, 5.5], [-0.801, -0.02, 5.5], [-4.352, -8.863, 5.651], [-4.352, -4.212, 5.651], [-4.352, -13.513, 5.651], [-0.987, -6.538, 5.651], [-0.987, -1.887, 5.651], [-0.987, -11.188, 5.651], [-1.743, -6.943, 6.988], [-1.743, -2.292, 6.988], [-1.743, -11.593, 6.988], [-3.597, -9.268, 6.988], [-3.597, -4.618, 6.988], [-3.597, -13.919, 6.988], [-2.046, -8.6, 6.983], [-2.046, -3.95, 6.983], [-2.046, -13.251, 6.983], [-3.294, -6.275, 6.983], [-3.294, -1.625, 6.983], [-3.294, -10.926, 6.983], [-1.012, -6.565, 8.359], [-1.012, -1.914, 8.359], [-1.012, -11.215, 8.359], [-4.328, -8.89, 8.359], [-4.328, -4.24, 8.359], [-4.328, -13.541, 8.359], [-0.838, -9.295, 8.622], [-0.838, -4.645, 8.622], [-0.838, -13.946, 8.622], [-4.501, -6.97, 8.622], [-4.501, -2.32, 8.622], [-4.501, -11.621, 8.622], [-1.834, -7.002, 10.031], [-1.831, -2.312, 10.013], [-1.841, -11.604, 10.03], [-3.496, -9.288, 10.028], [-3.502, -4.679, 10.022], [-3.489, -13.93, 10.012], [-1.621, -8.915, 10.311], [-1.674, -4.228, 10.367], [-1.641, -13.529, 10.349], [-3.69, -6.608, 10.379], [-3.674, -1.89, 10.241], [-3.705, -11.201, 10.348], [-4.443, -6.944, 11.742], [-4.36, -2.3, 11.611], [-4.415, -11.604, 11.717], [-0.968, -9.276, 11.719], [-0.876, -4.609, 11.689], [-0.893, -13.934, 11.694], [-4.766, -8.583, 11.821], [-4.67, -3.957, 11.616], [-4.697, -13.259, 11.716], [-0.643, -6.266, 11.718], [-0.566, -1.631, 11.686], [-0.622, -10.924, 11.772], [-3.709, -6.437, 13.086], [-3.528, -1.957, 12.915], [-3.631, -11.235, 13.056], [-1.836, -8.845, 12.98], [-1.534, -4.174, 13.091], [-1.653, -13.565, 13.056], [-3.594, -9.371, 13.247], [-3.425, -4.46, 13.19], [-3.465, -0.087, 13.204], [-1.885, -6.986, 13.231], [-1.722, -2.246, 13.195], [-1.838, -11.668, 13.224], [-2.306, -8.939, 15.573], [-4.238, -6.559, 15.174], [-6.054, -11.209, 15.7], [-2.693, -15.838, 15.687], [-4.351, -13.568, 15.73], [-6.292, -18.21, 15.189], [-5.046, -8.87, 15.737], [-1.498, -6.59, 15.82], [-3.471, -11.213, 15.449], [-5.332, -15.933, 15.707], [-1.592, -13.587, 15.338], [-3.637, -18.157, 15.804], [-4.159, -10.061, 17.656], [-6.012, -7.728, 17.753], [-2.475, -12.369, 17.506], [-4.3, -16.969, 17.759], [-6.158, -14.622, 17.617], [-2.519, -19.319, 17.695], [-3.42, -7.65, 17.469], [-5.21, -19.32, 17.455], [-1.542, -10.039, 17.724], [-3.454, -14.664, 17.759], [-5.148, -12.342, 17.735], [-1.57, -17.053, 17.581], [-2.357, -8.758, 19.705], [-4.137, -6.433, 19.705], [-5.916, -11.084, 19.705], [-2.357, -15.734, 19.705], [-4.137, -13.409, 19.705], [-5.916, -18.059, 19.705], [-5.027, -8.758, 19.705], [-1.467, -6.433, 19.705], [-3.247, -11.084, 19.705], [-5.027, -15.734, 19.705], [-1.467, -13.409, 19.705], [-3.247, -18.059, 19.705], [-4.137, -9.921, 21.76], [-5.916, -7.596, 21.76], [-2.357, -12.246, 21.76], [-4.137, -16.897, 21.76], [-5.916, -14.571, 21.76], [-2.357, -19.222, 21.76], [-3.247, -7.596, 21.76], [-5.027, -19.222, 21.76], [-1.467, -9.921, 21.76], [-3.247, -14.571, 21.76], [-5.027, -12.246, 21.76], [-1.467, -16.897, 21.76]]}, "structure_relaxed_by_DFT": {"cell_angstrom": [[-5.339, 0.0, 0.0], [0.0, -13.951, 0.0], [0.0, 0.0, 27.26]], "elements": ["Li", "Li", "Li", "Li", "Li", "Li", "O", "O", "O", "O", "O", "O", "Si", "Si", "Si", "Si", "Si", "Si", "O", "O", "O", "O", "O", "O", "O", "O", "O", "O", "O", "O", "Li", "Li", "Li", "Li", "Li", "Li", "Li", "Li", "Li", "Li", "Li", "Li", "O", "O", "O", "O", "O", "O", "Si", "Si", "Si", "Si", "Si", "Si", "O", "O", "O", "O", "O", "O", "O", "O", "O", "O", "O", "O", "Li", "Li", "Li", "Li", "Li", "Li", "Zn", "Zn", "Zn", "Zn", "Zn", "Zn", "Cu", "Cu", "Cu", "Cu", "Cu", "Cu", "Zn", "Zn", "Zn", "Zn", "Zn", "Zn", "Cu", "Cu", "Cu", "Cu", "Cu", "Cu", "Zn", "Zn", "Zn", "Zn", "Zn", "Zn", "Cu", "Cu", "Cu", "Cu", "Cu", "Cu", "Zn", "Zn", "Zn", "Zn", "Zn", "Zn", "Cu", "Cu", "Cu", "Cu", "Cu", "Cu"], "positions_angstrom": [[-4.538, -6.996, 5.5], [-4.538, -2.346, 5.5], [-4.538, -11.646, 5.5], [-0.801, -9.321, 5.5], [-0.801, -4.671, 5.5], [-0.801, -0.02, 5.5], [-4.352, -8.863, 5.651], [-4.352, -4.212, 5.651], [-4.352, -13.513, 5.651], [-0.987, -6.538, 5.651], [-0.987, -1.887, 5.651], [-0.987, -11.188, 5.651], [-1.743, -6.943, 6.988], [-1.743, -2.292, 6.988], [-1.743, -11.593, 6.988], [-3.597, -9.268, 6.988], [-3.597, -4.618, 6.988], [-3.597, -13.919, 6.988], [-2.046, -8.6, 6.983], [-2.046, -3.95, 6.983], [-2.046, -13.251, 6.983], [-3.294, -6.275, 6.983], [-3.294, -1.625, 6.983], [-3.294, -10.926, 6.983], [-1.012, -6.565, 8.359], [-1.012, -1.914, 8.359], [-1.012, -11.215, 8.359], [-4.328, -8.89, 8.359], [-4.328, -4.24, 8.359], [-4.328, -13.541, 8.359], [-0.838, -9.295, 8.622], [-0.838, -4.645, 8.622], [-0.838, -13.946, 8.622], [-4.501, -6.97, 8.622], [-4.501, -2.32, 8.622], [-4.501, -11.621, 8.622], [-1.827, -6.991, 10.046], [-1.826, -2.309, 10.028], [-1.838, -11.605, 10.042], [-3.5, -9.281, 10.042], [-3.497, -4.674, 10.033], [-3.491, -13.931, 10.022], [-1.615, -8.913, 10.283], [-1.661, -4.23, 10.354], [-1.636, -13.537, 10.328], [-3.688, -6.605, 10.363], [-3.678, -1.898, 10.229], [-3.708, -11.201, 10.324], [-4.438, -6.944, 11.732], [-4.36, -2.298, 11.609], [-4.417, -11.599, 11.699], [-0.964, -9.273, 11.696], [-0.874, -4.609, 11.688], [-0.895, -13.932, 11.685], [-4.76, -8.586, 11.792], [-4.667, -3.956, 11.619], [-4.698, -13.256, 11.695], [-0.636, -6.267, 11.705], [-0.568, -1.63, 11.676], [-0.626, -10.923, 11.743], [-3.699, -6.445, 13.07], [-3.525, -1.937, 12.903], [-3.628, -11.224, 13.027], [-1.837, -8.836, 12.946], [-1.545, -4.179, 13.079], [-1.661, -13.552, 13.034], [-3.588, -9.368, 13.236], [-3.429, -4.487, 13.2], [-3.462, -0.07, 13.185], [-1.877, -6.988, 13.241], [-1.723, -2.258, 13.192], [-1.847, -11.666, 13.212], [-2.364, -8.915, 15.621], [-4.206, -6.566, 15.22], [-6.082, -11.188, 15.703], [-2.654, -15.845, 15.719], [-4.331, -13.565, 15.729], [-6.275, -18.196, 15.249], [-5.089, -8.85, 15.747], [-1.484, -6.595, 15.823], [-3.496, -11.188, 15.517], [-5.292, -15.925, 15.728], [-1.581, -13.579, 15.41], [-3.63, -18.153, 15.808], [-4.181, -10.043, 17.661], [-6.034, -7.727, 17.754], [-2.481, -12.365, 17.532], [-4.281, -16.97, 17.757], [-6.156, -14.629, 17.626], [-2.513, -19.316, 17.674], [-3.436, -7.642, 17.533], [-5.202, -19.323, 17.496], [-1.552, -10.038, 17.728], [-3.462, -14.66, 17.75], [-5.15, -12.336, 17.716], [-1.553, -17.053, 17.603], [-2.361, -8.757, 19.679], [-4.141, -6.432, 19.679], [-5.921, -11.082, 19.679], [-2.361, -15.732, 19.679], [-4.141, -13.407, 19.679], [-5.921, -18.058, 19.679], [-5.031, -8.757, 19.679], [-1.471, -6.432, 19.679], [-3.251, -11.082, 19.679], [-5.031, -15.732, 19.679], [-1.471, -13.407, 19.679], [-3.251, -18.058, 19.679], [-4.141, -9.919, 21.734], [-5.921, -7.594, 21.734], [-2.361, -12.245, 21.734], [-4.141, -16.895, 21.734], [-5.921, -14.57, 21.734], [-2.361, -19.22, 21.734], [-3.251, -7.594, 21.734], [-5.031, -19.22, 21.734], [-1.471, -9.919, 21.734], [-3.251, -14.57, 21.734], [-5.031, -12.245, 21.734], [-1.471, -16.895, 21.734]]}, "run_times": ["search of a film's placings with PET-MAD (120 atoms): 120 s on 16 vCPUs (AMD EPYC).", "r²SCAN+rVV10 relaxation of a slab, 5 runs (48 to 120 atoms): 66 to 508 s each on 16 vCPUs (AMD EPYC, Intel Xeon).", "r²SCAN+rVV10 levels of a slab (120 atoms): 108 s on 16 vCPUs (AMD EPYC)."]}